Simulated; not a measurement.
{"formula": "Ba2Ca2P2O", "space_group": "I4/mmm", "property": "Seebeck coefficient against doping and temperature", "of": {"carriers": "electrons"}, "method": {"name": "Boltzmann equation at a constant relaxation time, on r²SCAN's bands with spin–orbit coupling and without rVV10", "program": "The DFT code and BoltzTraP2 26.3.1", "known_error": "In our tests on 18 doped crystals with gaps under 1 eV in r²SCAN, it missed 76 measured coefficients by 24 μV/K in the median, and nine in ten by under 100. Our checks add no k-points between the lines that a note describes, so a value can occasionally be off by several times what they show, above all where many bands cross near an edge, as in a supercell."}, "notes": ["Each mass is that of one parabolic band with as many electrons and the same conductivity or Seebeck coefficient. Those are of the electrons alone, and count the undoped crystal's own among them.", "The values without an axis are for grains of all orientations side by side.", "While one sign of carrier conducts, the coefficient depends on how the relaxation time changes with energy, and not on its length. The second set of values has scattering in proportion to the density of states, which in doped crystals missed measurements by more, nearly always falling short, and sometimes had the wrong sign.", "The highest power factor is sought among the dopings of 10¹⁷ to 10²¹ per cm³ that give the coefficient the carriers' own sign, and leave the Fermi level within 0.5 eV of the gap.", "Doping only moves the Fermi level in the static crystal's bands, which is crude at 10²¹ per cm³. Phonon drag and polarons are left out, and whether the crystal can be so doped or so heated isn't calculated."], "caution": "Some of these results are doubtful; see the notes after them.", "structure": {"cell": {"a": 4.629, "c": 16.609}, "sites": [["Ba", "4e", 0, 0, 0.1706], ["Ca", "4c", 0, 0.5, 0], ["P", "4e", 0, 0, 0.3759], ["O", "2a", 0, 0, 0]], "relaxed_in": "r²SCAN+rVV10", "starting_structure": "a calculated one, made by putting other elements into a structure from the Materials Project or the Crystallography Open Database and relaxing it with the learned potential PET-OMat"}, "values": {"net_doping_per_cm3": [1e+18, 1e+19, 1e+20, 1e+21], "seebeck_coefficient_microvolt_per_K": {"300 K": [-359, -174, -55, null], "600 K": [-455, -263, -106, null], "900 K": [-406, -319, -147, null]}, "seebeck_coefficient_with_scattering_by_density_of_states_microvolt_per_K": {"300 K": [-306, -126, -17, null], "600 K": [-393, -201, -48, null], "900 K": [-400, -252, -83, null]}, "seebeck_coefficient_by_axis_microvolt_per_K": {"a": {"300 K": [-359, -174, -56, null], "600 K": [-456, -264, -108, null], "900 K": [-409, -322, -150, null]}, "c": {"300 K": [-359, -174, -40, null], "600 K": [-441, -246, -64, null], "900 K": [-363, -279, -83, null]}}, "conductivity_over_relaxation_time_1e18_per_ohm_m_s": {"300 K": [0.097, 0.93, 7.4, null], "600 K": [0.085, 0.83, 6.9, null], "900 K": [0.094, 0.73, 6.3, null]}, "conductivity_over_relaxation_time_by_axis_1e18_per_ohm_m_s": {"a": {"300 K": [0.13, 1.3, 10, null], "600 K": [0.12, 1.1, 9.7, null], "900 K": [0.13, 1.0, 9.0, null]}, "c": {"300 K": [0.022, 0.22, 1.6, null], "600 K": [0.019, 0.18, 1.3, null], "900 K": [0.019, 0.14, 1.0, null]}}, "undoped_seebeck_coefficient_microvolt_per_K": {"600 K": -143, "900 K": -136}, "undoped_seebeck_coefficient_with_scattering_by_density_of_states_microvolt_per_K": {"600 K": -397, "900 K": -328}, "undoped_seebeck_coefficient_by_axis_microvolt_per_K": {"a": {"600 K": -144, "900 K": -140}, "c": {"600 K": -130, "900 K": -87}}, "undoped_conductivity_over_relaxation_time_1e18_per_ohm_m_s": {"600 K": 0.0024, "900 K": 0.052}, "undoped_conductivity_over_relaxation_time_by_axis_1e18_per_ohm_m_s": {"a": {"600 K": 0.0033, "900 K": 0.073}, "c": {"600 K": 0.00053, "900 K": 0.011}}, "undoped_carriers_of_each_sign_per_cm3": {"600 K": 1.7e+16, "900 K": 4.6e+17}, "fermi_level_above_the_conduction_band_bottom_eV": {"300 K": [-0.04, 0.03, 0.19, null], "600 K": [-0.15, -0.02, 0.17, null], "900 K": [-0.26, -0.09, 0.14, null]}, "conductivity_mass_in_electron_masses": {"300 K": [0.29, 0.3, 0.38, null], "600 K": [0.33, 0.34, 0.41, null], "900 K": [0.38, 0.39, 0.45, null]}, "seebeck_mass_in_electron_masses": {"300 K": [0.35, 0.35, 0.4, null], "600 K": [0.37, 0.38, 0.41, null], "900 K": [0.4, 0.4, 0.42, null]}, "highest_power_factor_over_relaxation_time_1e10_W_per_m_K2_s": {"300 K": 3.0, "600 K": 8.0, "900 K": 14}, "doping_at_that_power_factor_per_cm3": {"300 K": 2e+19, "600 K": 6e+19, "900 K": 1e+20}, "seebeck_coefficient_at_that_power_factor_microvolt_per_K": {"300 K": -133, "600 K": -138, "900 K": -147}, "gap_of_these_bands_eV": 0.75}, "ground_state": {"method": "r²SCAN+rVV10", "program": "dft", "energy_above_hull_meV_per_atom": 0, "magnetic_order": "none"}, "notes_on_the_results": {"notes": ["The undoped crystal's own electrons and holes change the coefficient by 10 μV/K or more up to 10¹⁸ per cm³ at 900 K, and the second set's often at heavier doping and lower temperature too. Those values hang on the gap, and on giving electrons and holes the same relaxation time. r²SCAN usually makes a gap too narrow. HSE06 gives these bands a gap of 1.09 eV.", "The bands have a gap of 0.75 eV, against a gap of 0.80 eV without spin–orbit coupling.", "Within 0.3 eV of their bottom, the conduction bands have minima at the zone-boundary point k = (0, 0, 1) (one valley). Here k is in the reciprocal axes of the conventional cell. Valleys with a barrier of under 15 meV between them count as one. Where two bands cross, the interpolation can make the crossing look like a valley.", "The sums count the calculated bands' states within 1.2 eV of the band edges, with BoltzTraP2's limit on the Fermi function's argument (fd._FD_XMAX) set to 60. For the second set, our script finds the mean squared velocity at each energy in bins of 0.005 meV, on up to eight randomly shifted k-meshes.", "BoltzTraP2 interpolated the bands from 199 k-points that symmetry leaves distinct, and misses further points near the edges by about 2 meV. The crystal's lattice planes lie up to 8.3 Å apart, so each k-point near a band edge was put on a line of 12 across the zone, at right angles to those planes. As a check, the sums were repeated with lines of half as many, and with a Fourier series that is smoother from one line to the next, each time with other random shifts. That changes the given tables of Seebeck coefficients and conductivities by 4% or less, with a coefficient's size taken as at least 86 μV/K and at most 500.", "The undoped values hang on the gap, and the coefficient above all on the assumption that electrons and holes have the same relaxation time. At 600 K they hold only for a perfect crystal, since a real one's defects can outnumber so few carriers. At 300 K so few carriers cross the gap that they aren't given.", "A null Seebeck coefficient at one doping is where the Fermi level would lie over 0.5 eV beyond the gap, which wasn't calculated.", "The remaining notes are on the crystal's structure and ground state.", "At its size, the gap in r²SCAN+rVV10 is typically 20 to 40% too narrow, by our tests, and can be under half the real one."]}, "run_times": {"this_property": ["r²SCAN single point, 2 runs (7 atoms): 8 s (75 k-points) and 11 s (243 k-points) on 4 vCPUs (AMD EPYC).", "r²SCAN single point with band energies, 2 runs (7 atoms, 147 k-points): 8 s (bands at 3 k-points) and 16 s (bands at 88 k-points) on 4 vCPUs (AMD EPYC).", "r²SCAN+SOC single point with band energies, 3 runs (7 atoms, 100 k-points): from 9 s (bands at 30 k-points) to 17 s (bands at 43 k-points) on 16 vCPUs (Intel Xeon), summing to 36 s.", "r²SCAN+SOC single point with band energies (7 atoms, 100 k-points, bands at 122 k-points): 2.0 min on 4 vCPUs (Intel Xeon).", "BoltzTraP2, band interpolation and Boltzmann transport, 3 runs (7 atoms, 7 bands): from 12 s to 17 s (both of those: 199 irreducible k-points) on 4 vCPUs (AMD EPYC), summing to 41 s.", "BoltzTraP2, band interpolation and search for valleys (7 atoms, 7 bands, 83 irreducible k-points): 3 s on 4 vCPUs (AMD EPYC).", "Together these used 23 vCPU-minutes."]}}